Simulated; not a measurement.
{"material": "A free film of tetragonal (P4₂/nmc) Hf0.5Zr0.5O2 with (101) faces, 5 layers of cations thick, at its crystal's own lattice, with 1 × (NH3 taken up) on each face of the cell", "series": ["A free film of tetragonal (P4₂/nmc) Hf0.5Zr0.5O2 with (101) faces, 5 layers of cations thick, at its crystal's own lattice, with both faces ended alike. What changes is the ending.", "A free film of a compound in the phase tetragonal (P4₂/nmc) with (101) faces, 5 layers of cations thick, at its crystal's own lattice, with 1 × (NH3 taken up) on each face of the cell. What changes is the compound.", "A free film of Hf0.5Zr0.5O2 with faces that come from the fluorite cube's {111}, 5 layers of cations thick, at its crystal's own lattice, with 1 × (NH3 taken up) on each face of the cell. What changes is the phase and its face.", "A free film of tetragonal (P4₂/nmc) Hf0.5Zr0.5O2 with (101) faces, 5 layers of cations thick, at its crystal's own lattice, with n × (NH3 taken up) on each face of the cell. What changes is the number n."], "method": "Plane-wave PAW DFT in VASP 6.6.1, with static nuclei and a 600 eV cutoff, on a neutral periodic film of Hf10Zr10O40H6N2 with 14 Å of vacuum and a dipole correction. It was cut from the crystal's r²SCAN+rVV10 structure (indexed on a cell of 3.580, 3.580 and 5.181 Å at 90.0°, 90.0° and 90.0°), with a face of 7.159 × 7.243 Å at 60.4°. Hf and Zr fill alternate planes, which cross the film. Energies are on a 1×2 k-mesh that is shifted off Γ. Levels are on a 2×2 one with Γ, which can miss a band's edge, and so are HSE06's energies, as differences from r²SCAN+rVV10's. One-shot HSE06 is HSE06's energy and levels on r²SCAN+rVV10's orbitals, without self-consistency. There is no vibrational energy, substrate or electrode. The learned potential PET-MAD, with an electrostatic term of ours, relaxed 966 arrangements of a face on 1 cut of the crystal, with the inside held, and then 48 whole films. With its steps, r²SCAN+rVV10 relaxed 6 structures, and this is the lowest that keeps the phase. The others ended +0.03, +0.21, +0.22, +0.24 and -0.34 eV from it. No larger cell was searched, and no other phase unless the film fell into it. Every atom was free, with no symmetry. The other functionals' values are single points on that structure and on its crystal's. By our own marks, a film keeps its phase if at most a twentieth of its middle layers' bonds break, as few are new, and as vectors they lie within 0.3 Å of the crystal's on average, and keep 40% of the differences between their lengths. A bond that moves by over 1.2 Å counts as broken.", "known_errors": ["r²SCAN+rVV10's adsorption energies of water, with no vibrations, against 10 heats measured on oxides' powders: 39% off on average (our mark is 25%), and 10 are too large in size; the changes between them are 59% off (mark 50%), and 26 of 33 go the right way. This missed our marks.", "r²SCAN+rVV10's adsorption energies of water and ammonia, with no vibrations, against 6 from thermal desorption off single faces of TiO2 and MgO: 24% off on average (our mark is 25%), and 5 are too large in size; the changes between them are 40% off (mark 50%), and 6 of 6 go the right way. This met our marks.", "r²SCAN+rVV10's surface energies with water, against 7 measured on powders: 62% off on average (our mark is 25%), and 0 are too large in size; the changes between them are 92% off (mark 50%), and 13 of 17 go the right way. This missed our marks.", "The crystals' ionisation energies in HSE06, one-shot or self-consistent, against 9 from photoemission on oxides and GaN: 7% off on average (our mark is 10%), and 3 are too large in size; the changes between them are 71% off (mark 50%), and 24 of 27 go the right way. This missed our marks.", "A search with twice the effort, from another seed, found a lower form, by over 0.02 J/m², in 3 of 34 films with an ending or moved ions that keep their phase. The largest gain was 0.09 J/m², or 8% of their mean surface energy.", "The records give the forms so found, but a film with no such start may have missed as much.", "With hydrogen on the faces, the levels depend on which of several nearly tied arrangements is lowest. In 33 of our first 94 watered films with several forms, those within 0.1 eV of each other differed by over 0.5 eV in the vacuum's step, and by up to 1.9 eV, or 30% of an ionisation energy.", "In PBEsol, Quantum ESPRESSO's energies for each area differ from VASP's by 1.1% on average, in 82 of our bare films.", "On average over the 306 of our bare Hf0.5Zr0.5O2 films that had both, one-shot HSE06 differs from self-consistent HSE06 by 0.2% in the energy for each area, +0.05 eV (+0.6%) in the ionisation energy and +0.13 eV (+2.4%) in the gap."], "doubts": ["Some of these results are doubtful; see the notes after them."], "thickness_at_the_crystal's_density_nm": 1.47, "r²SCAN+rVV10_phase": "Of the 64 bonds that its middle has as cut, it has broken 0, and it has made 0 new. As vectors they lie 0.08 Å from the crystal's, and have 98% of the differences between their lengths. The coordination there is 6.7. So it keeps its phase. It is only metastable, as another film that was found lies 0.34 eV a cell (17 meV per cation) lower in r²SCAN+rVV10, at the same lattice. Of the 64 bonds that that one's middle has as cut, it has broken 8, and it has made 0 new. As vectors they lie 0.47 Å from the crystal's, and have 121% of the differences between their lengths. The coordination there is 6.6. So it has left its phase, as it was cut. Of the compound's crystals that we calculated, each turned and strained to fit, the nearest to its middle is polar orthorhombic (Pca2₁), with the atoms a root-mean-square 0.08 Å off, and the next is tetragonal (P4₂/nmc), at 0.36 Å.", "energies": {"about": "The film's energy over that of its crystal and the gases, for the area of its two faces, so it's their mean. The cell takes up 2 NH3, as free molecules at 0 K.", "surface_energy_J_per_m2": {"r²SCAN+rVV10": 1.016, "r²SCAN": 0.828, "PBEsol": 0.756, "LDA": 0.871, "one-shot HSE06": 0.762, "spread_as_percent_of_the_main_value": 26}, "the_compound's_usual_phase": "monoclinic (P2₁/c)", "the_film's_energy_over_that_phase's_crystal_and_the_gases_meV_per_cation": {"r²SCAN+rVV10": 380.8, "r²SCAN": 347.2, "PBEsol": 319.3, "LDA": 329.7, "one-shot HSE06": 340.4}, "its_own_crystal's_part_of_that_meV_per_cation": {"r²SCAN+rVV10": 94.9, "r²SCAN": 114.1, "PBEsol": 106.6, "LDA": 84.7, "one-shot HSE06": 125.9}, "coverage": "2.22 × (NH3 taken up) per nm²", "energy_of_the_change_from_the_bare_film_eV": {"for": "each (NH3 taken up)", "r²SCAN+rVV10": -1.382, "r²SCAN": -1.26, "PBEsol": -1.298, "LDA": -1.613, "one-shot HSE06": -1.175, "methods_agree_on_the_sign": "yes"}}, "r²SCAN+rVV10_stress": {"about": "The film's stress beyond its crystal's, as the mean of its two faces. It's positive where a face would shrink, and x is along the cell's first axis.", "surface_stress_N_per_m": {"xx": 3.19, "yy": 2.66, "xy": 1.85}}, "levels_eV": {"the_top's_vacuum_over_the_bottom's": {"r²SCAN+rVV10": 0.2, "r²SCAN": 0.2, "PBEsol": 0.18, "LDA": 0.19}, "about_the_edges": "Against the vacuum beside each face. The film's own edges are its last filled and first empty levels, wherever in the film they lie. The crystal's edges are those of the bulk, placed by the mean potential at the middle layers' cations, so they leave out surface states and confinement.", "the_film's_own_edges": {"r²SCAN+rVV10": {"top": {"ionisation_energy": 5.8, "electron_affinity": 1.4}, "bottom": {"ionisation_energy": 5.6, "electron_affinity": 1.2}, "gap": 4.4}, "one-shot HSE06": {"top": {"ionisation_energy": 6.54, "electron_affinity": 0.93}, "bottom": {"ionisation_energy": 6.35, "electron_affinity": 0.73}, "gap": 5.62}}, "the_crystal's_edges": {"r²SCAN+rVV10": {"top": {"ionisation_energy": 6.3, "electron_affinity": 1.48}, "bottom": {"ionisation_energy": 6.1, "electron_affinity": 1.28}, "gap": 4.82}, "one-shot HSE06": {"top": {"ionisation_energy": 7.0, "electron_affinity": 0.97}, "bottom": {"ionisation_energy": 6.81, "electron_affinity": 0.77}, "gap": 6.03}}, "change_in_the_crystal's_ionisation_energy_from_the_bare_film_as_the_faces'_mean": {"r²SCAN+rVV10": -1.44, "one-shot HSE06": -1.44, "methods_agree_on_the_sign": "yes"}}, "r²SCAN+rVV10_structure": {"about": "Coordinations are Hoppe's effective ones, with their weighted bond lengths. An anion's charge is Bader's, with its hydrogens'. A face's anions are those down to 1.2 Å under its outer layer of cations.", "space_group_within_0.05_A": "P1", "its_cut_leaves_two_like_faces": true, "the_crystal": {"coordination": 6.7, "bond_A": 2.15, "bader_charge_e": 2.68, "anions": ["8 O on 4 cations at 2.22 Å, -1.34 e"]}, "layers_of_cations_from_the_top": {"coordination": [5.9, 6.6, 6.7, 6.7, 6.0], "bond_A": [2.129, 2.139, 2.15, 2.148, 2.14], "bader_charge_e": [2.64, 2.68, 2.68, 2.68, 2.65]}, "spacings_between_them_A": [2.925, 2.948, 2.94, 2.924], "their_changes_from_the_crystal's_percent": [-0.7, 0.1, -0.2, -0.7], "each_face's_anions_and_any_foreign_ones_inside": {"top": ["1 NH3 on 1 cation at 2.31 Å, +0.08 e", "2 O on 2 cations at 2.05 Å, -1.31 e", "2 O on 3 cations at 2.16 Å, -1.34 e", "4 O on 4 cations at 2.23 Å, -1.34 e"], "bottom": ["1 NH3 on 1 cation at 2.35 Å, +0.07 e", "2 O on 2 cations at 2.07 Å, -1.33 e", "2 O on 3 cations at 2.18 Å, -1.34 e", "4 O on 4 cations at 2.22 Å, -1.34 e"]}, "cell_A": [[7.159, 0.0, 0.0], [3.58, 6.297, 0.0], [0.0, 0.0, 31.2]], "fractional_positions": {"H": "0.7715 0.3114 0.7764; 0.7865 0.5325 0.7757; 0.5605 0.5389 0.7587; 0.8347 0.1280 0.2385; 0.6035 0.1395 0.2244; 0.6214 0.3597 0.2236", "N": "0.7267 0.4490 0.7605; 0.6698 0.2194 0.2386", "O": "0.3370 0.6614 0.7244; 0.4807 0.0349 0.7175; 0.9444 0.6154 0.7146; 0.9568 0.0762 0.7095; 0.5896 0.3158 0.6734; 0.1324 0.2726 0.6706; 0.6155 0.7085 0.6641; 0.1146 0.7478 0.6565; 0.7239 0.9678 0.6282; 0.2786 0.9465 0.6219; 0.8193 0.3800 0.6172; 0.3020 0.4004 0.6144; 0.9345 0.6300 0.5774; 0.4575 0.6072 0.5762; 0.9617 0.0475 0.5686; 0.4715 0.0512 0.5668; 0.1016 0.2805 0.5305; 0.6106 0.2751 0.5296; 0.1504 0.7087 0.5209; 0.6413 0.7184 0.5190; 0.2736 0.9456 0.4831; 0.7839 0.9395 0.4826; 0.8113 0.3736 0.4730; 0.3135 0.3723 0.4729; 0.9486 0.5987 0.4355; 0.4576 0.6009 0.4346; 0.4835 0.0321 0.4270; 0.9743 0.0459 0.4262; 0.6066 0.2690 0.3878; 0.1186 0.2614 0.3873; 0.1447 0.7006 0.3807; 0.6706 0.6968 0.3772; 0.2929 0.9120 0.3450; 0.8042 0.9391 0.3396; 0.8210 0.3498 0.3321; 0.3013 0.3784 0.3320; 0.4593 0.5881 0.2929; 0.9450 0.6049 0.2893; 0.4786 0.0299 0.2881; 0.0534 0.0068 0.2803", "Zr": "0.7765 0.9280 0.6923; 0.2897 0.9200 0.6907; 0.6275 0.2529 0.5974; 0.1352 0.2466 0.5964; 0.9607 0.5775 0.5017; 0.4704 0.5710 0.5012; 0.2941 0.9024 0.4101; 0.8009 0.8995 0.4061; 0.1453 0.1956 0.3150; 0.6086 0.2411 0.3129", "Hf": "0.8206 0.4064 0.6891; 0.2647 0.4707 0.6868; 0.6224 0.7581 0.5983; 0.1403 0.7457 0.5918; 0.9568 0.0819 0.5021; 0.4665 0.0738 0.5010; 0.2911 0.4035 0.4071; 0.7963 0.3999 0.4057; 0.1319 0.7334 0.3137; 0.6398 0.7266 0.3125"}}, "notes_on_the_results": {"doubts": ["The bare film that its change counts from is only metastable, 0.03 J/m² over one that has left the phase, in r²SCAN+rVV10.", "No barrier towards the lower film was calculated, so this one may only rest on a shoulder on the way there."]}, "run_times": ["a crystal's r²SCAN+rVV10 relaxation in VASP, with steps from PET-MAD, 5 runs (12 to 24 atoms): 246 to 776 s each on 16 vCPUs (AMD EPYC, Intel Xeon).", "a search of the faces with the learned potential PET-MAD, 5 runs (60 to 68 atoms): 301 to 728 s each on 16 vCPUs (AMD EPYC, Intel Xeon).", "a film's r²SCAN+rVV10 relaxation in VASP, with steps from PET-MAD, 12 runs (60 to 68 atoms): 650 to 1,944 s each on 16 vCPUs (AMD EPYC, Intel Xeon).", "relaxations with the learned potential PET-MAD, 2 runs (60 to 68 atoms): 60 to 79 s each on 8 vCPUs (Intel Xeon).", "a film's single points in VASP, in r²SCAN+rVV10, r²SCAN, PBEsol and the LDA, with Bader's charges by critic2, 2 runs (60 to 68 atoms): 989 to 1,684 s each on 16 vCPUs (AMD EPYC).", "a film's one-shot HSE06 single point in VASP, after one in r²SCAN+rVV10, 2 runs (60 to 68 atoms): 1,426 to 1,940 s each on 16 vCPUs (AMD EPYC).", "a crystal's single points in VASP, in r²SCAN+rVV10, r²SCAN, PBEsol and the LDA, with Bader's charges by critic2 (12 atoms): 261 s on 8 vCPUs (AMD EPYC).", "a crystal's one-shot HSE06 single point in VASP, after one in r²SCAN+rVV10, 3 runs (12 atoms): 203 to 313 s each on 8 vCPUs (AMD EPYC).", "a crystal's single points in VASP, in r²SCAN+rVV10, r²SCAN, PBEsol and the LDA, with Bader's charges by critic2, 2 runs (12 atoms): 192 to 322 s each on 16 vCPUs (AMD EPYC).", "a molecule's r²SCAN+rVV10 relaxation in VASP, and its single points in the other functionals (4 atoms): 344 s on 16 vCPUs (Intel Xeon)."]}